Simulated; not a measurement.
{"material": "amorphous Ge₄₆S₅₄", "family": "infrared chalcogenide glasses", "design": {"base": "Ge", "second": "S", "second_percent": 54, "third": null, "third_percent": 0, "fourth": null, "fourth_percent": 0}, "nominal_atomic_percent": {"Ge": 46.0, "S": 54.0}, "method": "One cell of this glass, which learned potentials quenched from the melt and DFT then relaxed. One cell's values scatter about the glass's. The melts were cooled under a load, which was chosen to bring six trial glasses near their measured densities. So fast a quench leaves more disorder than a real glass has, and the composition may really crystallise or unmix. VASP then calculated the cells in r²SCAN+rVV10 at one k-point, without spin. A cell counts as relaxed if no force is over 0.15 eV/Å. A learned potential proposes how the ions follow a strain or a field, and directions in which it slides are pinned. That can leave one cell's modulus a fifth too high. The moduli are Voigt's averages, an upper bound. Neighbours are counted within 0.4 Å of the sum of their covalent radii but not across four-membered rings, and their means are over the atoms. The mean bond length averages each kind of bond's median. The formation energy is from the elements' crystals and molecules, whose runs had their own cutoff and k-meshes, with no correction. The electrons' responses are plain r²SCAN's. The spectrum is of independent electrons on a finer mesh, with the empty bands raised by HSE06's shift. Tauc's line is fitted where α is 100,000 to 400,000 per cm. The index is at 1550 nm, from that spectrum alone. The index leaves out the defects' absorption, below the Tauc gap or under 0.25 eV in r²SCAN. A nearly gapless cell's index can be a fifth from the others'.", "check_against_measurements": {"summary": "Against measurements on chalcogenide films and glasses, this method's mean error, and its root-mean-square error in a change, were: density 3% low and 4% (32 cases, and 1 with no value); Young's modulus 14% low and 20% (32 cases); index 7% high and 11% (18 cases); dielectric constant κ 4% high and 24% (8 cases, and 2 with no value); Tauc gap 22% low and 29% (27 cases). Over amorphous materials of all sorts, they were 1% high and 2% for 50 bond lengths, and 1% high and 13% for 53 coordination numbers. Between like materials the Tauc gap did no better than predicting no change. There were too few cases to judge dielectric constant κ. No formation energy or thermal conductivity was compared.", "properties": {"density": {"bar": "met", "least_change_taken_as_resolved": "10%"}, "Young's modulus": {"bar": "missed, with an error in a change of 20%, against a bar of 13% and 44% for predicting no change", "least_change_taken_as_resolved": "22%"}, "refractive index": {"bar": "missed, with an error in a change of 11%, against a bar of 3.5% and 22% for predicting no change", "least_change_taken_as_resolved": "13%"}, "mean bond length": {"bar": "missed, with an error in a change of 2.7% among films, against a bar of 2% and 22% for predicting no change", "least_change_taken_as_resolved": "4%"}, "mean coordination number": {"bar": "missed, with an error in a change of 13% (15% among films), against a bar of 10% and 69% for predicting no change", "least_change_taken_as_resolved": "17%"}}, "failed": {"Tauc gap, between like materials": "an error in a change of 29%, against a bar of 9% and 24% for predicting no change"}}, "atoms_in_the_cell": {"Ge": 46, "S": 54}, "density_g_per_cm3": 3.432, "youngs_modulus_gpa": 29.358, "mean_coordination": 2.88, "mean_bond_length_angstrom": 2.317, "formation_energy_ev_per_atom": -0.206, "static_dielectric_constant": 14.144, "refractive_index": 2.801, "tauc_gap_ev": 1.186, "bulk_modulus_gpa": 21.831, "shear_modulus_gpa": 11.505, "electronic_dielectric_constant": 7.568, "hse06_gap_between_levels_at_gamma_ev": 1.077, "failures": [], "structure_from_the_learned_potential": {"cubic_cell_side_angstrom": 13.496, "positions_angstrom": {"Ge": [[10.708, 9.335, 11.432], [3.701, 4.679, 13.405], [6.882, 12.05, 13.024], [9.36, 11.859, 13.233], [7.969, 0.878, 6.734], [4.065, 7.952, 4.679], [5.488, 1.737, 6.362], [12.585, 12.906, 8.525], [12.828, 10.571, 10.014], [1.038, 0.947, 9.155], [7.968, 3.46, 1.099], [2.042, 8.108, 6.239], [3.49, 4.955, 6.5], [0.977, 5.078, 11.244], [10.76, 2.884, 6.101], [5.563, 9.765, 3.681], [12.067, 6.395, 9.193], [7.611, 10.393, 4.961], [0.039, 11.384, 3.129], [4.42, 1.222, 12.286], [7.891, 10.711, 10.332], [0.001, 0.431, 0.713], [3.847, 11.727, 10.035], [0.37, 3.673, 6.261], [4.238, 6.498, 10.414], [13.387, 7.47, 5.062], [2.146, 7.402, 12.845], [3.656, 13.473, 6.701], [10.234, 5.448, 6.122], [9.776, 0.083, 1.667], [1.905, 10.507, 7.078], [11.097, 1.48, 8.11], [10.118, 5.645, 12.573], [1.572, 8.219, 2.432], [6.344, 1.861, 2.428], [8.12, 11.858, 6.918], [10.784, 9.322, 3.345], [7.002, 4.667, 5.156], [11.074, 2.467, 12.988], [5.588, 12.482, 1.601], [7.384, 5.022, 11.651], [0.333, 12.426, 6.433], [0.68, 3.419, 8.858], [10.028, 8.94, 7.727], [1.177, 0.394, 11.562], [7.945, 7.52, 3.251]], "S": [[5.196, 6.302, 5.867], [11.545, 7.112, 11.646], [12.01, 2.99, 9.529], [9.925, 6.099, 8.306], [5.388, 2.889, 4.36], [6.689, 11.281, 8.546], [8.167, 6.583, 13.084], [1.25, 5.562, 0.186], [6.33, 10.205, 11.862], [1.601, 9.227, 0.464], [9.633, 9.624, 13.407], [1.385, 7.391, 10.802], [12.643, 5.758, 6.354], [9.378, 4.108, 11.121], [1.836, 10.493, 9.339], [8.868, 1.488, 8.689], [8.886, 1.528, 0.018], [13.355, 6.877, 2.909], [1.361, 12.801, 2.048], [10.06, 7.355, 2.586], [12.114, 10.32, 1.815], [12.893, 12.763, 12.397], [4.446, 0.954, 1.327], [6.413, 5.74, 9.877], [9.495, 12.156, 10.954], [12.326, 8.811, 8.473], [11.108, 4.512, 0.672], [4.378, 6.987, 12.886], [1.572, 9.921, 3.935], [3.272, 4.344, 11.066], [7.946, 8.195, 5.416], [2.976, 12.59, 12.107], [7.003, 5.524, 3.047], [12.562, 2.636, 4.759], [9.085, 1.774, 4.996], [6.231, 3.608, 12.935], [10.181, 11.446, 7.497], [1.782, 0.533, 5.664], [2.357, 6.423, 7.768], [3.4, 6.991, 2.77], [12.38, 12.327, 4.74], [4.582, 3.374, 7.694], [6.642, 8.788, 1.969], [3.314, 0.352, 8.939], [2.131, 4.212, 4.92], [11.78, 9.026, 5.338], [4.154, 11.147, 2.639], [11.83, 1.445, 1.7], [6.326, 0.194, 11.612], [1.244, 1.974, 13.183], [9.241, 10.923, 3.502], [3.991, 11.253, 6.494], [6.966, 13.313, 3.199], [8.913, 8.751, 10.002]]}}, "structure_relaxed_by_dft": {"cubic_cell_side_angstrom": 13.488, "positions_angstrom": {"Ge": [[10.716, 9.322, 11.439], [3.713, 4.66, 13.453], [6.895, 12.053, 13.014], [9.396, 11.85, 13.194], [7.944, 0.932, 6.704], [4.029, 7.971, 4.693], [5.456, 1.77, 6.366], [12.569, 12.879, 8.56], [12.844, 10.522, 10.051], [1.042, 0.985, 9.137], [8.009, 3.436, 1.131], [2.012, 8.133, 6.222], [3.48, 5.005, 6.488], [0.974, 4.962, 11.297], [10.771, 2.904, 6.086], [5.564, 9.752, 3.71], [12.094, 6.377, 9.23], [7.598, 10.383, 4.99], [0.02, 11.387, 3.113], [4.407, 1.232, 12.279], [7.888, 10.698, 10.302], [13.479, 0.421, 0.705], [3.898, 11.74, 10.025], [0.407, 3.677, 6.214], [4.255, 6.462, 10.404], [13.359, 7.476, 5.078], [2.128, 7.361, 12.818], [3.646, 0.013, 6.664], [10.266, 5.444, 6.126], [9.741, 0.027, 1.673], [1.909, 10.528, 7.082], [11.107, 1.475, 8.078], [10.127, 5.616, 12.6], [1.565, 8.249, 2.411], [6.349, 1.877, 2.434], [8.113, 11.887, 6.92], [10.769, 9.333, 3.346], [7.027, 4.636, 5.161], [11.051, 2.451, 12.98], [5.6, 12.463, 1.609], [7.397, 4.972, 11.677], [0.333, 12.461, 6.463], [0.718, 3.477, 8.819], [9.973, 8.844, 7.76], [1.177, 0.413, 11.532], [7.949, 7.5, 3.246]], "S": [[5.18, 6.351, 5.852], [11.551, 7.079, 11.682], [12.013, 3.054, 9.454], [9.925, 6.119, 8.326], [5.385, 2.911, 4.362], [6.652, 11.294, 8.539], [8.17, 6.568, 13.08], [1.269, 5.545, 0.251], [6.346, 10.178, 11.865], [1.561, 9.213, 0.413], [9.607, 9.604, 13.404], [1.355, 7.291, 10.774], [12.64, 5.748, 6.382], [9.396, 4.077, 11.127], [1.912, 10.431, 9.336], [8.873, 1.503, 8.664], [8.858, 1.491, 0.01], [13.347, 6.892, 2.917], [1.37, 12.762, 1.997], [10.059, 7.366, 2.553], [12.073, 10.337, 1.787], [12.845, 12.797, 12.36], [4.46, 0.936, 1.304], [6.424, 5.673, 9.888], [9.494, 12.151, 10.913], [12.305, 8.811, 8.503], [11.089, 4.481, 0.735], [4.375, 6.974, 12.862], [1.576, 9.941, 3.905], [3.285, 4.287, 11.093], [7.964, 8.166, 5.413], [2.957, 12.574, 12.093], [7.039, 5.486, 3.031], [12.566, 2.666, 4.709], [9.041, 1.877, 4.947], [6.236, 3.583, 12.97], [10.151, 11.415, 7.48], [1.769, 0.568, 5.642], [2.287, 6.435, 7.76], [3.394, 7.022, 2.75], [12.38, 12.333, 4.744], [4.559, 3.424, 7.705], [6.631, 8.774, 1.982], [3.32, 0.401, 8.916], [2.154, 4.254, 4.872], [11.759, 9.034, 5.341], [4.161, 11.107, 2.606], [11.802, 1.4, 1.703], [6.316, 0.192, 11.583], [1.239, 1.985, 13.173], [9.243, 10.949, 3.531], [3.996, 11.29, 6.494], [6.932, 13.316, 3.245], [8.882, 8.708, 9.999]]}}, "run_times": ["melt and quench on a learned NEP in LAMMPS, and an anneal on PET-MAD-S 1.6, 6 runs (100 atoms): 1,341 to 1,372 s each on 4 vCPUs (AMD EPYC).", "r²SCAN+rVV10 relaxation in VASP, 6 runs (100 atoms): 230 to 1,018 s each on 16 vCPUs (AMD EPYC, Intel Xeon).", "r²SCAN response to a field in VASP, 4 runs (100 atoms): 980 to 1,982 s each on 16 vCPUs (AMD EPYC, Intel Xeon).", "r²SCAN+rVV10 force constants in VASP, 4 runs (100 atoms): 385 to 956 s each on 16 vCPUs (AMD EPYC, Intel Xeon).", "r²SCAN+rVV10 elastic constants in VASP, 6 runs (100 atoms): 593 to 969 s each on 16 vCPUs (AMD EPYC, Intel Xeon).", "HSE06 levels in VASP, 4 runs (100 atoms): 117 to 204 s each on 16 vCPUs (AMD EPYC, Intel Xeon).", "r²SCAN optical spectrum in VASP, 4 runs (100 atoms): 428 to 664 s each on 16 vCPUs (AMD EPYC, Intel Xeon)."]}